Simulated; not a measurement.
{"formula": "SrYMg6", "space_group": "Amm2", "property": "Bader charges", "method": {"name": "r²SCAN, with Bader's analysis of the density", "program": "our DFT code", "known_error": "In our tests on over 100 crystals, our DFT code's and VASP's mean charges of an element differed by 0.01 e in the median, and by about 0.3 e at most, in perchlorates, where our DFT code's match a calculation with all the electrons."}, "notes": ["Sites are numbered by element in the order of the structure's list, and are given only where an element's atoms differ by 0.05 e or more.", "A Bader charge is not an oxidation state: in a salt it's usually smaller, and in an alloy it also counts how the atoms share the space.", "Our own script averages the atoms' charges, and gives any maximum of the density on a bond between two like atoms of a non-metal or metalloid to those atoms.", "Electrons between the atoms, as in an electride, count as an atom's unless the density has a maximum there."], "caution": "The crystal's structure or ground state is in some doubt; see the notes after the results.", "values": {"mean_charges_e": {"Sr": 1.13, "Y": 1.08, "Mg": -0.37}, "charges_of_unlike_sites_e": {"Mg1": -0.34, "Mg2": -0.17, "Mg3": -0.44, "Mg4": -0.41}, "mean_basin_volumes_Å3": {"Sr": 22.1, "Y": 24.2, "Mg": 28.5}}, "structure": {"cell": {"a": 5.251, "b": 7.052, "c": 11.745}, "sites": [["Sr", "2a", 0, 0, 0], ["Y", "2b", 0.5, 0, 0.3121], ["Mg", "2a", 0, 0, 0.4879], ["Mg", "2b", 0.5, 0, 0.8118], ["Mg", "4d", 0, 0.2325, 0.7417], ["Mg", "4e", 0.5, 0.2212, 0.5727]], "relaxed_in": "r²SCAN", "starting_structure": "a calculated one from the Materials Project"}, "ground_state": {"method": "r²SCAN", "program": "our DFT code", "energy_above_hull_meV_per_atom": 67, "magnetic_order": "none"}, "notes_on_the_results": {"notes": ["The remaining notes are on the crystal's structure and ground state.", "Learned potentials relaxed some other structures of this formula and put them higher, and DFT didn't calculate them, so one may still be lower."]}, "run_times": {"this_property": ["Our DFT code, r²SCAN single point with Bader charges (8 atoms, 420 k-points): 25 s on 4 vCPUs (AMD EPYC)."]}}